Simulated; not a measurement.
{"molecule": "MoMeCl", "what": "The cross section and rate for the ionisation of chloro(methyl)molybdenum by electrons, with its polarisability, in the gas", "formula": "CH3ClMo", "ligands": {"Me": "methyl"}, "about": "Each species is calculated as one molecule in vacuum, in its lowest form found. Molecules are chosen to fill series, and some have never been made.", "series": ["The ions of MMeCl, in the gas", "The ions of MoClX, in the gas", "The ions of MoMeX, in the gas", "The ions of MoOₙMeCl, in the gas", "The ions of MoMe₂₋ₙClₙ, in the gas", "The ions of MoMeClₙ, in the gas"], "method": {"structure": "The lowest form found of the neutral, a quintet, from starts that the learned potential OrbMol-v2 proposed. It was relaxed in ωB97X-D3(BJ), in PySCF.", "cross_section": "The binary-encounter-Bethe (BEB) model of Kim and Rudd (Phys. Rev. A 50, 3954), a formula with no fitted constant, on the binding and kinetic energies of Hartree–Fock orbitals from PySCF 2.15.1. Those are in def2-TZVP. The level with the largest share (92%) of the orbital that ωB97X-D3(BJ)'s ion lacks is moved to ωB97M-V's vertical ionisation energy, as is any that lies above that, and the others keep Hartree–Fock's energies, which are often too deep. The rates depend strongly on those levels, so they're rougher than the peak. It's the total over all the ions that a collision gives, but leaves out excitation followed by autoionisation. Orbitals of like energies are listed together. Atoms beyond Ne have that basis uncontracted, and SBKJC core potentials, after Huo and Kim (Chem. Phys. Lett. 319, 576). Ionisation from those cores is left out.", "on_G₀W₀'s_levels": "The same sum, on ωB97X-D3(BJ)'s orbitals in that basis, with their binding energies from PySCF's G₀W₀ (density-fitted, by analytic continuation), and with no level moved. Each estimates a band of the photoelectron spectrum, without spin–orbit coupling, though beyond about 20 eV a real band often breaks up into satellites. Levels that DFT puts deeper than 40 eV only keep DFT's energies, and are marked so. A level's make-up is Löwdin's, in the free atoms' orbitals. Each spin has levels of its own, which only roughly stand for the ion's multiplets.", "dipole_and_polarisability": "ωB97M-V without its VV10 term, in PySCF, with all electrons in x2c-TZVPPall and diffuse functions. The polarisability is the electronic part alone, from the dipole in small static fields."}, "checks_against_measurements": ["On 1 measured peak cross section of a transition metal's compound, BEB on Hartree–Fock's levels is off by 0.30 Å² (2.0%), but that is too few to judge. BEB on G₀W₀'s levels is off by 9.7%.", "The rates, and the cross sections away from the peak, aren't checked.", "On 23 measured first photoelectron bands of transition metals' compounds (mostly closed shells), G₀W₀ is off by a mean of 0.25 eV (2.6%) and at most 0.7 eV, which passes the limit of 5% that was set beforehand. Their deeper levels aren't checked.", "On 16 measured polarisabilities (of hydrides, halides, three metallocenes and OsO4), ωB97M-V is off by a mean of 0.31 Å³ (3.6%), which passes the limit of 6% that was set beforehand, as do its trends. It had no case like this one, so this counts as unchecked."], "vertical_ionisation_energy_eV": {"ωB97M-V": 8.1, "PBE0-D3(BJ)": 8.17, "r²SCAN-D4": 8.24, "B2GP-PLYP-D3(BJ)": 8.16, "CCSD(T)": 8.23}, "Hartree–Fock_orbitals_[binding_eV,kinetic_eV,electrons]": [[9.2, 31.6, 1, "moved to the ionisation energy"], [10.0, 44.3, 1], [10.5, 38.8, 1], [11.1, 32.6, 1], [11.1, 52.1, 1], [11.4, 43.1, 1], [11.8, 22.8, 2], [12.7, 31.4, 1], [12.9, 25.5, 1], [13.0, 33.0, 1], [13.1, 28.9, 1], [14.9, 25.3, 2], [15.2, 26.5, 2], [24.8, 33.4, 2], [28.0, 15.6, 2], [46.0, 51.4, 1], [47.2, 50.3, 2], [53.6, 49.4, 3], [78.9, 33.1, 1], [84.0, 32.3, 1], [304.7, 435.9, 2]], "BEB_cross_section_Å²": {"10 eV": 0.213, "12 eV": 0.742, "15 eV": 2.34, "20 eV": 5.21, "30 eV": 8.68, "50 eV": 11.2, "70 eV": 11.6, "100 eV": 11.2, "200 eV": 8.75, "500 eV": 5.08, "1000 eV": 3.07}, "its_peak": {"eV": 69, "Å²": 11.6}, "BEB_rate_coefficient_for_Maxwellian_electrons_m³_per_s": {"kT = 2 eV": {"value": 4.5e-16, "with_the_methods'_highest_and_lowest_ionisation_energies": [4.3e-16, 4.5e-16]}, "kT = 3 eV": {"value": 3.2e-15, "with_the_methods'_highest_and_lowest_ionisation_energies": [3.1e-15, 3.2e-15]}, "kT = 5 eV": {"value": 1.9e-14, "with_the_methods'_highest_and_lowest_ionisation_energies": [1.9e-14, 1.9e-14]}, "kT = 10 eV": {"value": 9e-14, "with_the_methods'_highest_and_lowest_ionisation_energies": [9e-14, 9e-14]}}, "on_G₀W₀'s_levels": {"G₀W₀_levels_[binding_eV,kinetic_eV,electrons,make-up]": [[8.4, 34.5, 1, "51% Mo 4d, 32% Mo 5s"], [8.4, 49.6, 1, "71% Mo 4d, 24% Cl 3p"], [8.9, 50.1, 2, "87% Mo 4d"], [10.2, 33.1, 1, "60% C 2p"], [10.6, 35.6, 1, "47% C 2p, 27% Mo 4d"], [11.2, 23.6, 2, "86% Cl 3p"], [11.7, 27.5, 2, "68% Cl 3p, 26% Mo 4d"], [12.2, 26.2, 1, "83% Cl 3p"], [12.4, 28.1, 1, "76% Cl 3p"], [14.2, 26.0, 4, "56% C 2p, 35% H 1s"], [21.9, 34.3, 2, "52% C 2s, 41% H 1s"], [23.7, 15.7, 2, "92% Cl 3s"], [43.2, 50.7, 2, "100% Mo 4p", "DFT's"], [43.8, 49.7, 1, "98% Mo 4p", "DFT's"], [46.4, 49.9, 3, "99% Mo 4p", "DFT's"], [70.8, 33.2, 1, "98% Mo 4s", "DFT's"], [73.2, 33.0, 1, "98% Mo 4s", "DFT's"], [279.0, 435.5, 2, "99% C 1s", "DFT's"]], "BEB_cross_section_Å²": {"10 eV": 0.422, "12 eV": 1.33, "15 eV": 3.44, "20 eV": 6.63, "30 eV": 10.5, "50 eV": 13.1, "70 eV": 13.4, "100 eV": 12.8, "200 eV": 9.88, "500 eV": 5.69, "1000 eV": 3.42}, "its_peak": {"eV": 66, "Å²": 13.4}, "BEB_rate_coefficient_for_Maxwellian_electrons_m³_per_s": {"kT = 2 eV": 7e-16, "kT = 3 eV": 4.7e-15, "kT = 5 eV": 2.5e-14, "kT = 10 eV": 1.1e-13}, "agreement": "Its first level, at 8.36 eV, is 3% above ωB97M-V's vertical ionisation energy without its spin–orbit shift. Its peak is 15% above that on Hartree–Fock's levels, and its rate at kT = 3 eV is 44% above theirs."}, "in_ωB97M-V": {"dipole_moment_D": 3.44, "mean_polarisability_Å³": 11.5}, "atoms_in_ωB97X-D3(BJ)_Å": "Mo 0.000 0.000 0.000; C 0.251 -0.910 1.866; H 0.452 -1.984 1.824; H 0.993 -0.430 2.510; H -0.744 -0.769 2.332; Cl 1.702 0.058 -1.513", "run_times": ["ωB97X-D3(BJ) relaxations of a neutral species, with its vibrations, and its single points in four functionals and with spin–orbit coupling, and its ions at that structure, its Hartree–Fock orbitals and its dipole in small fields, in PySCF (6 atoms): 833 s on 4 vCPUs (AMD EPYC).", "ωB97X-D3(BJ) single points of a neutral and its cation, with the neutral's Hartree–Fock orbitals and G0W0 levels, in PySCF (6 atoms): 68 s on 4 vCPUs (Intel Xeon)."]}